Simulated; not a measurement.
{"formula": "Sc2PtAg", "space_group": "P4/mmm", "property": "Bader charges", "method": {"name": "r²SCAN, with Bader's analysis of the density", "program": "our DFT code", "known_error": "In our tests on over 100 crystals, our DFT code's and VASP's mean charges of an element differed by 0.01 e in the median, and by about 0.3 e at most, in perchlorates, where our DFT code's match a calculation with all the electrons."}, "notes": ["A Bader charge is not an oxidation state: in a salt it's usually smaller, and in an alloy it also counts how the atoms share the space.", "Our own script averages the atoms' charges, and gives any maximum of the density on a bond between two like atoms of a non-metal or metalloid to those atoms.", "Electrons between the atoms, as in an electride, count as an atom's unless the density has a maximum there.", "The values leave out spin–orbit coupling."], "caution": "The crystal's structure or ground state is in some doubt; see the notes after the results.", "values": {"mean_charges_e": {"Sc": 1.62, "Pt": -1.98, "Ag": -1.26}, "mean_basin_volumes_Å3": {"Sc": 10.9, "Pt": 28.4, "Ag": 24.1}}, "structure": {"cell": {"a": 4.708, "c": 3.356}, "sites": [["Sc", "2e", 0, 0.5, 0.5], ["Pt", "1a", 0, 0, 0], ["Ag", "1c", 0.5, 0.5, 0]], "relaxed_in": "r²SCAN", "starting_structure": "a calculated one from the Alexandria database"}, "ground_state": {"method": "r²SCAN", "program": "our DFT code", "energy_above_hull_meV_per_atom": 37, "magnetic_order": "none"}, "notes_on_the_results": {"notes": ["The remaining notes are on the crystal's structure and ground state.", "Another structure of this formula, one from the Materials Project in space group Fm-3m, lies 21 meV per atom below the crystal."]}, "run_times": {"this_property": ["Our DFT code, r²SCAN single point with Bader charges (4 atoms, 2,744 k-points): 31 s on 4 vCPUs (Intel Xeon)."]}}